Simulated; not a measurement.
{"formula": "La2ScRh4As3", "space_group": "P-4m2", "property": "electric field gradients and quadrupole couplings", "method": {"name": "r²SCAN", "program": "dft", "known_error": "In our tests on 74 crystals, 83 quadrupole couplings of various elements lay typically 10% from the measured ones, and within 25% four times in five, though small ones can be far off."}, "notes": ["The gradients are for atoms at rest. Vzz is the tensor's principal value of largest size. A coupling is the size of eQVzz/h, for the isotope's tabulated quadrupole moment Q (Stone, IAEA, INDC(NDS)-0833, 2021). A site's number counts its element's sites in the structure's order."], "caution": "Some of these results are doubtful; see the notes after them.", "values": {"sites": {"La": {"Vzz_1e21_V_per_m2": 4.52, "asymmetry": 0.02, "isotope": "139La", "quadrupole_coupling_size_MHz": 22.5, "highest_NQR_line_MHz": 4.83}, "Sc": {"Vzz_1e21_V_per_m2": 1.77, "asymmetry": 0.0, "isotope": "45Sc", "quadrupole_coupling_size_MHz": 9.43, "highest_NQR_line_MHz": 2.02}, "Rh1": {"Vzz_1e21_V_per_m2": -6.25, "asymmetry": 0.0}, "Rh2": {"Vzz_1e21_V_per_m2": -2.18, "asymmetry": 0.0}, "Rh3": {"Vzz_1e21_V_per_m2": 18.7, "asymmetry": 0.1}, "As1": {"Vzz_1e21_V_per_m2": 5.87, "asymmetry": 0.0, "Vzz_axis": "along c", "isotope": "75As", "quadrupole_coupling_size_MHz": 44.1, "highest_NQR_line_MHz": 22.1}, "As2": {"Vzz_1e21_V_per_m2": -4.02, "asymmetry": 0.63, "Vzz_axis": "along c (towards a neighbouring Rh)", "isotope": "75As", "quadrupole_coupling_size_MHz": 30.2, "highest_NQR_line_MHz": 16.1}}}, "structure": {"cell": {"a": 4.128, "c": 11.116}, "sites": [["La", "2g", 0, 0.5, 0.2636], ["Sc", "1a", 0, 0, 0], ["Rh", "1c", 0.5, 0.5, 0.5], ["Rh", "1d", 0, 0, 0.5], ["Rh", "2g", 0, 0.5, 0.8521], ["As", "1b", 0.5, 0.5, 0], ["As", "2g", 0, 0.5, 0.6295]], "relaxed_in": "r²SCAN", "starting_structure": "a calculated one from the Alexandria database"}, "ground_state": {"method": "r²SCAN", "program": "dft", "energy_above_hull_meV_per_atom": 76, "magnetic_order": "none"}, "notes_on_the_results": {"notes": ["By Löwdin's projections, As1's p orbital along the axis of Vzz holds 1.24 electrons, and the two across it 1.33 each on average; As2's p orbital along the axis of Vzz holds 1.23 electrons, and the two across it 1.17 each on average. These counts move charge from anions to cations, so they compare only between sites with like neighbours, and to about 0.03 electron. In our tests an imbalance of under 0.2 electron followed the gradient poorly.", "At La, Sc, Rh1, Rh2 and Rh3, a coarser mesh of k-points may change the gradient by up to a quarter, or by 0.04 × 10²¹ V/m² where it is small."]}, "run_times": {"this_property": ["r²SCAN single point with electric field gradients (10 atoms, 1,960 k-points): 33 s on 16 vCPUs (AMD EPYC).", "r²SCAN single point with electric field gradients (10 atoms, 968 k-points): 58 s on 4 vCPUs (AMD EPYC).", "r²SCAN single point (10 atoms, 432 k-points): 46 s on 4 vCPUs (AMD EPYC).", "Together these used 16 vCPU-minutes."]}}